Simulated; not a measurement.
{"formula": "SrAg2V4O12", "space_group": "P4/nbm", "property": "core-level binding energy in X-ray photoemission", "of": {"line": "Ag 3d5/2"}, "method": {"name": "HSE06 without the valence electrons' spin–orbit coupling, with a core electron taken out of one atom in a supercell of 76 atoms, and the valence electrons relaxed (ΔSCF)", "program": "dft", "known_error": "In our tests without moments, this calculation in HSE06 put 15 measured lines of elements past Ti too low by 0.4 to 2.8 eV, so only differences between one element's crystals should be set against measurements."}, "notes": ["The hole leaves the supercell charged. The DFT code adds 0.44 eV for its periodic images, with the electrons' permittivity of 4.5 that it gives in r²SCAN.", "Counted from the valence band's top, an energy tells as much of that top as of the atom's charge, and a spectrum that is counted from the Fermi level would lie higher.", "The energies are the calculation's own, with no measured line to set their scale. In the supercell, the DFT code's search for a lower state of the electrons was off. Satellites, vibrations and surfaces are left out.", "The remaining notes are on the crystal's structure and ground state.", "r²SCAN puts Cu's and Ag's filled d levels too high, so such a compound's gap is typically 0.8 to 1.5 eV too narrow, and can close."], "values": {"binding_energy_from_the_valence_band_top_eV": 363.46, "counted_from": "the valence band's top"}, "structure": {"origin_choice": 2, "cell": {"a": 10.543, "c": 4.976}, "sites": [["Ag", "4e", 0, 0, 0], ["Sr", "2a", 0.25, 0.25, 0], ["V", "8l", 0.5332, 0.25, 0.5], ["O", "8m", 0.1336, 0.8664, 0.3458], ["O", "16n", 0.0529, 0.1796, 0.2652]], "relaxed_in": "r²SCAN", "starting_structure": "a calculated one from the Materials Project"}, "ground_state": {"method": "r²SCAN", "program": "dft", "energy_above_hull_meV_per_atom": 0, "magnetic_order": "none"}, "notes_on_the_results": {"notes": ["The same calculation in plain r²SCAN gives 366.43 eV. Part of that difference is the core's own, and alike in all of the element's crystals."]}, "run_times": {"this_property": ["HSE06 single point (38 atoms, 8 k-points): 27 s on 16 vCPUs (AMD EPYC).", "r²SCAN DFPT permittivity and Born charges with their ground state (38 atoms, 32 k-points, further k-points of its own for the field's response): 46 s on 16 vCPUs (AMD EPYC).", "pydefect, image-charge correction: 2 s on 4 vCPUs (AMD EPYC).", "HSE06 ΔSCF core-level binding energy from a ground state and a spin-polarised core-hole run (76 atoms, 4 k-points): 17 min on 32 vCPUs (AMD EPYC).", "r²SCAN single point (38 atoms, 8 k-points): 14 s on 4 vCPUs (AMD EPYC).", "r²SCAN ΔSCF core-level binding energy from a ground state and a spin-polarised core-hole run (76 atoms, 4 k-points): 73 s on 16 vCPUs (AMD EPYC).", "Together these used 9.7 vCPU-hours."]}}